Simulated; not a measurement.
{"property": "migration barrier of a dopant or an impurity", "host": "Y2O3", "host_structure": "bixbyite", "guest": "W", "defect": "interstitial W", "charge": 2, "unpaired_electrons": 2, "choice_of_charge": "A rough first look in r²SCAN tried the charges +6, +5, +4, +3 and +2. This one was taken as the lowest of those over part of the gap. It needn't be the stable one at a given Fermi level.", "definition": "The highest point of the lowest path that was found on which the guest can travel without end in at least one direction, counted from the defect's lowest form (a form is a relaxed local minimum), at a fixed charge and spin. As for diffusion in equilibrium, the path needn't pass through that form, though a guest that starts there has to get out of it first. The guest may take a host atom's site while that atom stays beside it (within 3.3 Å for the lowest form, unless the path has a lower one, and about 4.7 Å on the way, or 0.3 Å more in the larger cell). It leaves out the energy to form the defect, and any trapping at others.", "method": "Plane-wave PAW DFT in our DFT code, on the host's r²SCAN lattice, with the supercell fixed and all atoms free. Forms were relaxed from many starts and joined by climbing-image elastic bands, in r²SCAN at 420 eV, in 80 sites with one mean-value k-point. The search then went on from its low forms and hops in 320 sites with the Γ point. In all it took 311 relaxations and 205 bands in r²SCAN. r²SCAN's barrier is from single points on the deciding structures, at 520 eV with one mean-value k-point. HSE06's adds to each of those the change from r²SCAN to HSE06 in the 80-site cell, where both relaxed the forms and the bands. HSE06 had no search of its own. The number of unpaired electrons was held, and a path on which it changes could be lower. A charged cell has a uniform background, and no correction, which would nearly cancel in a barrier. There is no zero-point, thermal, spin–orbit or added dispersion term.", "known_errors": "Against measured barriers of interstitials, r²SCAN missed 13 in covalent semiconductors, mostly silicon, by 0.11 eV on average (at worst 0.75 too low); 5 of H, Li and He in TiO₂, SnO₂ and In₂O₃ by 0.42 eV on average (at worst 1.15 too low); and 10 loosely measured ones, most in nitrides, by 0.43 eV on average (at worst 1.15 too low). HSE06 did about as well. None was of a halogen or in HfO₂, ZrO₂ or Al₂O₃, and a measured barrier can include trapping or be along a harder direction. The search can miss a lower form or path. A second one, with other random starts and twice the effort, moved 3 of 97 barriers by over 0.1 eV. VASP, on the same structures, came within 0.02 eV of 18 r²SCAN barriers of closed-shell defects in hosts with a gap, on average, and 0.11 at worst.", "migration_barrier_eV": {"r2SCAN": 2.31, "HSE06": 2.52}, "r2SCAN_barrier_is_for_travel": "in all three dimensions", "directions": {"about": "These are r²SCAN's as relaxed, and those by extent count from form A. Directions and planes are in the conventional cell, and stand for their equivalents, which together may span more dimensions than one path does. All but the lowest had a lighter search, and so are upper bounds.", "r2SCAN_barriers_by_extent_of_travel_eV": {"in all three dimensions": 2.31}}, "path": {"about": "Structures and energies here are r²SCAN's as relaxed, before the final single points, and energies count from form A. A letter stands for all of a form's copies by symmetry, and a hop may be taken either way. Up to five of the lowest forms are listed, with those on the path. Other atoms than those named may lie well off their sites.", "forms": {"A": {"r2SCAN_energy_eV": 0.0, "is": "W between the sites. Nearest to the guest are 6 O at 2.16 to 2.20 Å."}, "B": {"r2SCAN_energy_eV": 0.44, "is": "W between the sites, with a displaced Y atom 2.8 Å from it. Nearest to the guest are 3 O at 1.93 Å."}, "C": {"r2SCAN_energy_eV": 0.83, "is": "W between the sites. Nearest to the guest are 6 O at 2.16 to 2.27 Å and 1 Y at 2.68 Å."}, "D": {"r2SCAN_energy_eV": 1.27, "is": "W between the sites. Nearest to the guest are 6 O at 2.04 to 2.31 Å."}, "E": {"r2SCAN_energy_eV": 1.39, "is": "W between the sites. Nearest to the guest are 3 O at 1.91 to 2.03 Å and 1 O at 2.26 Å."}}, "hops": [{"hop": 1, "between": ["E", "B"], "largest_moves": "W by 1.7 Å and Y by 1.4 Å", "r2SCAN_energies_along_it_eV": [1.39, 1.54, 2.05, 2.31, 1.4, 0.83, 0.44], "is_the_highest": true, "its_moments_or_occupations_change_on_the_way": true}, {"hop": 2, "between": ["D", "E"], "largest_moves": "W by 0.5 Å", "r2SCAN_energies_along_it_eV": [1.27, 1.29, 1.35, 1.39, 1.39]}], "a_sequence_of_hops_that_repeats": [1, 2, 2, 1], "at_the_highest_saddle": "Nearest to the guest are 3 O at 1.87 to 1.99 Å.", "r2SCAN_top_of_the_lowest_path_found_that_passes_through_A_as_relaxed_eV": 2.89}, "other_spins_with_energies_over_this_lowest_form": [{"unpaired_electrons": 0, "is_a_closed_shell": true, "lowest_form_eV": {"r2SCAN_in_the_smaller_cell": 0.39}, "top_of_its_path_eV": {"r2SCAN_in_the_smaller_cell": 2.72}}], "r2SCAN_as_relaxed_by_sites_in_the_supercell_eV": {"80": 2.43, "320": 2.31, "80, for the larger cell's form and saddle": 2.43}, "structures": {"about": "The cells are the host's r²SCAN ones. The atoms are those within 4.5 Å of the guest, in Å from it, as r²SCAN relaxed them. The saddle needn't lie beside the lowest form.", "space_group": "Ia-3 (206)", "conventional_cell_ang": [[10.609, 0.0, 0.0], [0.0, 10.609, 0.0], [0.0, 0.0, 10.609]], "supercell_ang": [[-10.609, 10.609, 10.609], [10.609, -10.609, 10.609], [10.609, 10.609, -10.609]], "lowest_form": ["W 0.00 0.00 0.00", "O 1.23 -1.03 -1.44", "O -1.23 1.03 1.44", "O 1.47 1.21 1.09", "O -1.47 -1.21 -1.09", "O -1.10 1.44 -1.24", "O 1.10 -1.44 1.24", "Y 0.00 2.81 0.31", "Y 0.00 -2.81 -0.31", "Y 2.88 -0.32 0.03", "Y 0.34 0.00 2.87", "Y -2.88 0.32 -0.03", "Y -0.34 -0.01 -2.87", "O 1.16 3.72 -1.30", "O -1.16 -3.72 1.30", "O 3.74 1.30 -1.15", "O -3.74 -1.30 1.15", "O 1.29 1.16 -3.74", "O -1.29 -1.16 3.74"], "highest_saddle": ["W 0.00 0.00 0.00", "O -0.85 1.55 0.61", "O 1.74 -0.90 0.09", "O -0.14 -0.79 -1.83", "Y -2.26 0.70 -1.44", "O -0.45 -0.65 2.71", "Y 1.10 1.02 2.41", "Y 0.78 -2.74 -0.94", "O 2.13 2.13 0.78", "Y 0.75 2.92 -0.90", "O -3.18 -0.34 0.28", "O -0.73 2.10 -2.46", "Y -2.16 -1.95 1.62", "O -0.63 -3.34 0.73", "Y 3.41 0.64 -0.58", "O 2.26 1.70 -2.18", "Y 0.76 0.65 -3.54", "O 2.39 -0.51 3.20", "O -0.41 2.16 3.41", "Y 3.06 -2.11 1.75", "Y -1.65 3.37 1.85", "O -3.21 -0.86 -2.59", "O -0.77 -3.71 -2.21", "O 2.26 -3.75 0.37", "Y -1.59 -2.11 -3.58", "O -0.34 4.47 0.29"]}, "warnings_in_any_run_including_those_set_aside": {"cutoff_below_recommended": "The cutoff of 420 eV is below the recommended 500 eV.", "changed_orbitals": "An atom's p, d or f electrons moved to other orbitals or atoms between two SCF runs.", "changed_spin": "The magnetic moment of an atom or the cell changed by 0.3 Bohr magnetons between two SCF runs.", "neb_electronic_states": "The barrier may be based on energies from two different electronic states.", "neb_end_point": "The last end point is at least 0.676 eV higher than another geometry on the same side of the energy maximum, so the barrier from this end point is underestimated."}, "run_times": ["a first look at one charge, with several r²SCAN relaxations side by side, in our DFT code (81 atoms): 430 s on 16 vCPUs (AMD EPYC).", "a stretch of the search, which is many r²SCAN relaxations and elastic bands, in our DFT code, 9 runs (81 atoms): 230 to 6,831 s each on 16 vCPUs (AMD EPYC).", "r²SCAN single point, in our DFT code, 7 runs (81 atoms): 13 to 26 s each on 16 vCPUs (AMD EPYC).", "a stretch of the search, which is many r²SCAN relaxations and elastic bands, in our DFT code (321 atoms): 6,802 s on 32 vCPUs (AMD EPYC).", "r²SCAN single point, at the higher cutoff and on the finer mesh, in our DFT code, 2 runs (321 atoms): 408 to 464 s each on 16 vCPUs (AMD EPYC).", "relaxations in r²SCAN and then in HSE06, in our DFT code (81 atoms): 305 s on 16 vCPUs (AMD EPYC).", "elastic bands in r²SCAN and then in HSE06, with their ends' relaxations, in our DFT code (81 atoms): 2,098 s on 16 vCPUs (AMD EPYC).", "HSE06 single point, in our DFT code (81 atoms): 135 s on 16 vCPUs (AMD EPYC)."]}